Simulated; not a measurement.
{"formula": "EuPdIn2", "space_group": "Cmcm", "property": "Mössbauer parameters", "of": {"nucleus": "151Eu"}, "method": {"name": "r²SCAN", "program": "dft", "known_error": "In our tests its isomer shifts missed 26 measured ones by 1.3 mm/s on average, of a range of 14."}, "notes": ["The parameters are for atoms at rest. Velocities are for the γ ray of 21.54 keV. The coupling is eQVzz, for the ground level's tabulated quadrupole moment Q of +903 mb (Stone, IAEA, INDC(NDS)-0833, 2021).", "The isomer shift is against EuF₃, from the density at the nucleus by a straight line that is fitted to the measured shifts of 26 sites. It spreads the shifts of Eu(II) about half as widely again as they are measured. For Eu(III) it has held only in oxides and a fluoride. Beside Cl and Br, r²SCAN left that ion partly divalent, and its shift 4 mm/s too low. We haven't compared this nucleus's calculated couplings with measured ones.", "Spin–orbit coupling is left out, which can move the gradients at and beside Eu and In. In our tests it moved some heavy elements' by next to nothing, and Bi's in Bi₂Se₃ by over half.", "The gradients are those of the magnetic state, whose order, uneven filling of the orbitals or slight distortion can give a site a gradient or an asymmetry that the structure's symmetry forbids.", "In a metal, Eu that is really trivalent or of intermediate valence can come out too nearly divalent, with a shift that is several mm/s too low.", "The remaining notes are on the crystal's structure and ground state.", "r²SCAN puts Eu's filled 4f levels too high, which narrows the gap of a compound of divalent Eu or closes it, and its volume can be 5% too small.", "r²SCAN can choose the wrong magnetic order in a metal."], "caution": "The crystal's structure or ground state is in some doubt; see the notes after the results.", "structure": {"cell": {"a": 4.555, "b": 10.58, "c": 7.827}, "sites": [["Eu", "4c", 0, 0.0653, 0.25], ["Pd", "4c", 0, 0.7836, 0.25], ["In", "8f", 0, 0.3533, 0.053]], "relaxed_in": "r²SCAN", "starting_structure": "a calculated one from the Materials Project"}, "values": {"sites": {"Eu": {"isomer_shift_mm_per_s": -8.7, "quadrupole_coupling_mm_per_s": 11.9, "Vzz_1e21_V_per_m2": 9.47, "asymmetry": 0.4, "Vzz_axis": "along c"}}}, "ground_state": {"method": "r²SCAN", "program": "dft", "energy_above_hull_meV_per_atom": 0, "magnetic_order": "ferromagnetic"}, "notes_on_the_results": {"notes": ["No hyperfine field is given, since in our tests at Eu and Gd its contact part was 3 to 8 times the whole measured field.", "The remaining notes are on the crystal's structure and ground state.", "Learned potentials relaxed some other structures of this formula and put them higher, and DFT didn't calculate them, so one may still be lower."]}, "run_times": {"this_property": ["r²SCAN single point with electric field gradients, 2 runs (8 atoms, spin-polarised): 57 s (960 k-points) and 1.9 min (2,240 k-points) on 16 vCPUs (AMD EPYC)."]}}